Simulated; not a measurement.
{"formula": "Zr2CoGa3", "space_group": "Cm", "property": "orbital make-up of the electronic states", "method": {"name": "r²SCAN, with Löwdin's projections of the states", "program": "our DFT code", "known_error": "In our tests on 61 crystals, our DFT code and VASP agreed within 0.05 eV on a centre and 1 point on a share nine times in ten, but another choice of orbitals often changes a share by 10 to 60% of itself, and typically moves a centre by 0.1 eV, or by 0.3 for an early metal's d and 0.7 for a metal's p."}, "notes": ["Our DFT code projects the states on free atoms' orbitals, made orthogonal by Löwdin's method, and our own script averages over energy, so counts and shares are approximate.", "A shell's centre is the mean energy of the middle 80% of its filled states, over all its element's atoms, and its marks are the means around their 10% and 90% points. Its count includes its share of the bonds, so a formally empty shell has one too.", "Energies are from the Fermi level, and states are counted down to −12 eV, or −17 for Zr 4d, Ga 4s and Ga 4p. A shell may have gaps between its marks, so its centre is a mean and needn't be a level. Weight in a distant band can pull a mark far out, and the centre too.", "Densities of states are of both spins, and are converged to about 5%, except beside narrow peaks and in dips. Those at the Fermi level are averaged over about 0.1 eV, so beside a steep edge they take in its tail.", "The rest of the states lies in shells that aren't named, such as most elements' outer s, or in no orbital, as between the atoms. Most metals' empty p shells aren't projected on, so their neighbours' counts and shares take in part of that weight.", "The remaining notes are on the crystal's structure and ground state.", "r²SCAN puts the magnetic metals Cr, Fe and Co too low in energy beside many of their compounds, so one that has been made can seem unstable, most of all where that element is among its competing phases.", "A non-collinear magnetic order, of which none was calculated, may be lower.", "r²SCAN can give a metal moments that are too large, or that the real one lacks, and can choose the wrong order."], "caution": "The crystal's structure or ground state is in some doubt; see the notes after the results.", "values": {"filled_shells": {"Zr 4d": {"electrons_per_atom": 3.1, "centre_eV": -2.04, "lower_mark_eV": -5.9, "upper_mark_eV": -0.3}, "Co 3d": {"electrons_per_atom": 7.8, "centre_eV": -1.93, "lower_mark_eV": -3.2, "upper_mark_eV": -0.6}, "Ga 4s": {"electrons_per_atom": 1.0, "centre_eV": -7.08, "lower_mark_eV": -9.6, "upper_mark_eV": -3.0}, "Ga 4p": {"electrons_per_atom": 2.4, "centre_eV": -3.17, "lower_mark_eV": -7.4, "upper_mark_eV": -0.8}}, "states_at_the_fermi_level_per_eV_per_atom": 0.48, "mean_states_per_eV_per_atom_in_ranges_from_the_fermi_level": {"−1.5 to 0 eV": 0.81, "−0.3 to 0 eV": 0.67, "0 to 0.3 eV": 0.45, "0 to 1.5 eV": 0.49}, "shares_at_the_fermi_level_percent": {"Zr 4d": 49, "Co 3d": 28, "Ga 4p": 17, "Ga 4s": 2, "the rest": 4}, "states_at_the_fermi_level_per_eV_per_atom_of_its_element": {"Zr 4d": 0.7, "Co 3d": 0.8, "Ga 4s": 0.015, "Ga 4p": 0.16}}, "structure": {"cell": {"a": 9.831, "b": 4.137, "c": 6.514, "beta": 131.06}, "sites": [["Zr", "2a", 0, 0, 0], ["Zr", "2a", 0.0829, 0, 0.5863], ["Co", "2a", 0.3759, 0, 0.5966], ["Ga", "2a", 0.3778, 0, 0.1887], ["Ga", "2a", 0.6932, 0, 0.9714], ["Ga", "2a", 0.7144, 0, 0.4246]], "relaxed_in": "r²SCAN", "starting_structure": "a calculated one from the Materials Project"}, "ground_state": {"method": "r²SCAN", "program": "our DFT code", "energy_above_hull_meV_per_atom": 50, "magnetic_order": "antiferromagnetic"}, "notes_on_the_results": {"notes": ["Within 1.5 eV of the Fermi level the density of states, per eV and atom and averaged over about 0.1 eV, is highest (1.15) at the lower end of that range. Within 1.5 eV of the Fermi level it is lowest (0.40) at +0.40 eV.", "The remaining notes are on the crystal's structure and ground state.", "Learned potentials relaxed some other structures of this formula and put them higher, and DFT didn't calculate them, so one may still be lower.", "In its magnetic order, a distortion shifts atoms by up to 0.01 Å, which is averaged out in the structure that is given."]}, "run_times": {"this_property": ["Our DFT code, r²SCAN single point with density of states (24 atoms, 6×6×6 k-mesh, 11×11×11 k-mesh for the density of states, spin-polarised): 8.5 min on 16 vCPUs (AMD EPYC)."]}}